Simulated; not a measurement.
{"formula": "HfCo4Ag", "space_group": "F-43m", "property": "magnetic ground state among collinear orders", "method": {"name": "r²SCAN", "program": "dft", "known_error": "On metals of V to Ni other than oxides and halides in our tests, it told rightly whether a magnet has a net moment or is an antiferromagnet in 82 of 96, made strong magnets' net moments 14% too large on average, and gave moments to 13 of 22 that have no magnetic order. Its competing phases and elements may have used any of our builds. Put on one zero, their energies agreed within 0.13 meV per atom in nine of ten, but about one magnetic run in fifty ended in another state."}, "notes": ["The moments are spins alone, and a site's is that within a sphere whose radius is about 0.4 of its atom's shortest bond.", "The values with spin–orbit coupling rest on a further run, with no atom moved and the spins started along c. All the others leave it out.", "Moments that are too large can reverse the polarisation's sign, as they do in iron.", "r²SCAN puts the magnetic metals Cr, Fe and Co too low in energy beside many of their compounds, so one that has been made can seem unstable, most of all where that element is among its competing phases.", "In our tests r²SCAN made most magnetic metals' net moments too large, a few by over half. A weak moment can be several times too large, and even a large one may not be real."], "caution": "Some of these results are doubtful; see the notes after them.", "structure": {"cell": {"a": 6.829}, "sites": [["Hf", "4a", 0, 0, 0], ["Co", "16e", 0.6257, 0.6257, 0.6257], ["Ag", "4c", 0.25, 0.25, 0.25]], "relaxed_in": "r²SCAN", "starting_structure": "a calculated one from the Alexandria database"}, "values": {"magnetic_order": "ferromagnetic", "kind_of_order_is_decided_in_this_method": true, "net_moment_μB_per_formula_unit": 5.95, "magnetisation_T": 0.87, "site_moments_μB": {"Hf": -0.37, "Co": 1.77, "Ag": -0.05}, "spin_polarisation_at_fermi_level_percent": -52, "with_spin_orbit": {"sizes_of_spin_moments_μB": {"Hf": 0.39, "Co": 1.74}, "net_spin_moment_μB_per_formula_unit": 5.75}, "without_it_on_the_same_k_points": {"sizes_of_spin_moments_μB": {"Hf": 0.39, "Co": 1.74}, "net_spin_moment_μB_per_formula_unit": 5.74}, "list_of_orders": [{"order": "parallel spins", "energy_meV_per_magnetic_atom": 0}, {"order": "spins opposed in none of the Co–Co pairs at 2.40 Å and half at 2.43 Å", "energy_meV_per_magnetic_atom": 74}, {"order": "spins opposed in none of the Co–Co pairs at 2.40 Å and 2/3 at 2.43 Å", "energy_meV_per_magnetic_atom": 95}, {"order": "spins opposed in half of the Co–Co pairs at 2.40 Å and none at 2.43 Å", "energy_meV_per_magnetic_atom": 111}]}, "ground_state": {"method": "r²SCAN", "program": "dft", "energy_above_hull_meV_per_atom": 90}, "notes_on_the_results": {"notes": ["By their coarse meshes of k-points, the list's energies can be several meV off.", "The polarisation is averaged over about 0.1 eV, and is negative since it favours the minority spin.", "The opposed moments on Hf are too small to count in the order's name, and over 0.5 μB they would make it ferrimagnetic.", "This is the lowest state found from nine collinear starts. The list's distances and energies, per Co, are from rougher runs with fewer k-points, on the structure relaxed from parallel spins. With the two compared states relaxed and with the full k-points, the best other state lies 64 meV per Co higher. The list leaves out further states, from +151 up."]}}